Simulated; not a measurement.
{"property": "core-level binding energies and their shifts (XPS)", "surface": "amorphous HfO₂ with 6.7 OH per nm²", "species": "tBuCOOH (pivalic acid), after a reaction on the surface. It is split into C5H9O2 (bonded to the surface's Hf) and H (bonded to the surface's O). Within the adsorbate 1 O–H bond opened.", "structure_from": "r²SCAN+rVV10 in our DFT code relaxed it, after a search with a learned potential. That search was for the whole adsorbate and met this product on the way, so other products may lie lower, and the barrier to it wasn't calculated. In that functional it lies at -1.78 eV from the clean slab and the free adsorbate.", "series": ["Core levels of the products of the adsorption of the carboxylic acids, RCOOH, on amorphous HfO₂ with 6.7 OH per nm², changing the group R", "Core levels of the products of the adsorption of tBuCOOH on hydroxylated amorphous oxides, changing the oxide"], "slab": "The slab was cut from a glass that the learned potential PET-MAD-S 1.6 quenched from the melt, and that r²SCAN+rVV10 relaxed to zero stress. Its lower part is held, and carries three split water molecules. That potential placed the water, and annealed the slab, and r²SCAN+rVV10 then chose among several forms. Here its cell has 65 O, 28 Hf, 24 H and 5 C in all, on 1.19 nm², which makes 0.84 of the added species per nm². This is one patch of 1.2 nm² of one glass, whose sites differ from each other and from other patches'.", "definition": "A binding energy is the energy that takes one electron out of that atom's core shell, with the other electrons relaxed and the nuclei held, as in the main line of an X-ray photoelectron spectrum (XPS). It counts from the clean face's vacuum level, with the substrate's own lines held where they are on the clean face, as spectra are aligned in practice. A measured spectrum counts from the sample's Fermi level, and so lies several eV lower, so it's the distances between the lines here, the substrate's included, that compare with one. A shift is this line less the other, so that a positive one is a higher binding energy. Its initial-state part is the change in the depth of the shell's Kohn–Sham level without a hole, and its final-state part is the rest, which is negative where the hole is better screened. Satellites, multiplets and vibrations are left out.", "method": "Plane-wave PAW DFT in VASP 6.6.1, in r²SCAN, HSE06 and PBEsol, all on that one structure, with a cutoff of 450 eV, real-space projectors, Gaussian smearing of 0.05 eV, the Γ point, and the Coulomb kernel cut off across the vacuum. The PAW files are O, Hf_sv_GW, H and C. Each energy is the difference of two self-consistent total energies, with and without the hole (ΔSCF). The hole is spherical and has no spin, and the rest of the core is frozen. The runs have no spin. The electron leaves the slab. Our own classical correction turns the thin slab, with a hole in every cell, into a thick solid with one hole. It treats the hole as a charge in a layered dielectric (after Komsa and Pasquarello, Phys. Rev. Lett. 110, 095505, 2013), whose permittivity is the slab's own answer to a field in r²SCAN. With a hole the bands' fillings are held, with few or no empty bands, so VASP's warnings of too few bands and of their order are expected. The energy is minimised until a step gains under 3 meV, or for at most 16 steps (twice, if those still gain over 30), in PBEsol from the ground state's orbitals, and then in each other functional from the last one's. That aims at the state which grows out of the ground state, though where the hole pulls an empty level down, electrons can drift into it. Charges are Bader's, from critic2, and count the hole's own. They're only a rough guide to a shift, since a hole makes its atom's basin swell, and the border between two atoms of one element moves easily. So a species' gain of Bader electrons overstates what the hole draws from the slab, most of all where its atom is bonded to the surface. A bond here is a distance within about 0.4 Å of the sum of two covalent radii.", "scale": "The calculation gives only differences, so each functional is made to match one measured line of each element, which no shift depends on: O 1s at 539.9 eV in H2O gas (as given by Ozaki et al., 2016); C 1s at 290.84 eV in CH4 gas (as given by Wang and Chong, 2025); Hf 4f7/2 at 14.2 eV from the Fermi level in hafnium (as given by the X-Ray Data Booklet), with HSE06 made to match r²SCAN on HfCl4 gas instead. ", "known_errors": "Our lab check was on OH, water and small molecules on oxides, half of them on TiO₂. r²SCAN missed 14 measured shifts between two lines of one element in one sample by 0.30 eV on average, or 11% of their mean size (HSE06 by 0.31 eV and PBEsol by 0.29 eV), and by 1.1 at most, and had the right sign in 14 of the 14 of 0.2 eV or more. It missed 4 distances between lines of unlike elements by 0.34 eV on average, or 0.16% (HSE06 by 0.26 eV and PBEsol by 0.53 eV), and by 0.5 at most. That met our own marks. It had no case like this one, with such a species on this sort of substrate, so these values' errors may be larger. A transition metal's own line in a compound is less sure: r²SCAN missed 6 measured shifts of Ti, Cr, Fe and Co between gases by 0.45 eV on average, or 18% (HSE06 by 0.30 eV). The scale of Hf is set in a metallic crystal, and carries over to other materials less well. On such scales r²SCAN's binding energies of gases were off from measurements by -0.1 to +0.1 eV for Sn, -1.2 to -0.3 eV for Ti, -1.1 to -0.3 eV for Cr, +0.3 to +0.4 eV for Fe and +0.2 to +0.9 eV for Co (at most 0.3%), and no other element was tested. A distance between such a line and another element's has that error too, and shifts between like compounds should be surer. On the molecules by which we chose the PAW files, r²SCAN's shifts differed on average from those of all-electron PySCF, whose whole core relaxes, by 0.03 eV for O (2%; 8 molecules; 0.05 eV in the final-state part alone), 0.05 eV for C (1%; 10 molecules; 0.03 eV in the final-state part alone) and 0.04 eV for Hf (2%; 3 molecules; 0.25 eV in the final-state part alone). In tests on a few insulators and semiconductors, a line moved by 0.03 eV on average and 0.16 at most with the holes twice as far apart, at the same coverage (21 holes, in PBEsol); by 0.03 eV on average and 0.10 at most with a thicker slab (9 holes, in PBEsol); by 0.01 eV on average and 0.08 at most with a finer k-mesh (15 holes, in PBEsol); by 0.03 eV on average and 0.13 at most with a cutoff of 600 eV and exact projectors (9 holes, in r²SCAN). Between our thin slabs of one compound, the distance of the substrate's own lines from each other varies by up to about 0.4 eV (0.7 in SrTiO₃). No shift of a surface species from a free molecule was checked against measurements, and such a one also has the error of the face's vacuum level. The lines are for this coverage, and include the field of the species in the other cells. In three PBEsol tests outside metals, a quarter of the coverage moved a line by 0.14 to 0.37 eV, or 14 to 27% of the species' change to the vacuum level. A line also depends on its structure: bonds 0.02 Å shorter moved one molecule's Hf 4f by 0.22 eV.", "substrate": {"about": "Its own lines are of a hole on one atom near the clean slab's middle, which is only 6 Å under its outermost atoms, moved by their initial-state shifts to the mean of that element's atoms there.", "binding_energy_eV": {"Hf 4f7/2": {"r²SCAN": 20.53, "HSE06": 20.5, "PBEsol": 20.19}, "O 1s": {"r²SCAN": 534.35, "HSE06": 534.35, "PBEsol": 534.51}}, "standard_deviation_of_those_atoms'_levels_in_r²SCAN_eV": {"Hf": 0.2, "O": 0.3}, "electronic_permittivity_in_the_slab's_middle_in_r²SCAN": 4.4, "change_of_the_vacuum_level_from_the_clean_face's_in_r²SCAN_eV": -0.49}, "lines": [{"line": "O 1s", "atom": "O1", "which_is": "O in C5H9O2, bonded to C, and to Hf of the surface", "atoms_like_it_with_itself": 2, "bond_lengths_ang": {"C": [1.27], "surface Hf": [2.26]}, "height_over_the_clean_face's_outermost_heavy_atom_ang": -1.3, "binding_energy_eV": {"r²SCAN": 536.22, "HSE06": 536.21, "PBEsol": 536.25}, "shifts": [{"from": "the substrate's own line", "eV": {"r²SCAN": 1.87, "HSE06": 1.86, "PBEsol": 1.73}, "initial-state_part_in_r²SCAN_eV": 0.91, "final-state_part_in_r²SCAN_eV": 0.96}, {"from": "free tBuCOOH's O bonded to C", "eV": {"r²SCAN": -1.61, "HSE06": -1.63, "PBEsol": -1.67}, "initial-state_part_in_r²SCAN_eV": 0.03, "final-state_part_in_r²SCAN_eV": -1.64}], "in_r²SCAN": {"bader_charge_without_and_with_the_hole_e": [-1.25, -0.72], "species'_gain_of_bader_electrons_with_the_hole": 0.16, "range_of_the_like_atoms'_initial-state_shifts_from_this_one_eV": [0.0, 0.07], "correction_for_the_hole's_images_already_included_eV": 2.76}}, {"line": "C 1s", "atom": "C2", "which_is": "C in C5H9O2, bonded to 2 O and C", "atoms_like_it_with_itself": 1, "bond_lengths_ang": {"O": [1.27, 1.27], "C": [1.52]}, "height_over_the_clean_face's_outermost_heavy_atom_ang": -0.6, "doubt": "Its energy was slow to settle, probably as electrons drifted into a level that the hole pulls down. So every functional's value may include some or all of that transfer, and a measured line may be split, or lie higher. ", "binding_energy_eV": {"r²SCAN": 292.79, "HSE06": 293.09, "PBEsol": 292.65}, "shifts": [{"from": "free tBuCOOH's C bonded to 2 O and C", "eV": {"r²SCAN": -1.79, "HSE06": -1.73, "PBEsol": -1.86}, "initial-state_part_in_r²SCAN_eV": -0.16, "final-state_part_in_r²SCAN_eV": -1.63}], "in_r²SCAN": {"bader_charge_without_and_with_the_hole_e": [1.62, 0.45], "species'_gain_of_bader_electrons_with_the_hole": 0.2, "correction_for_the_hole's_images_already_included_eV": 2.8}}, {"line": "C 1s", "atom": "C3", "which_is": "C in C5H9O2, bonded to 3 H and C", "atoms_like_it_with_itself": 3, "bond_lengths_ang": {"H": [1.09, 1.09, 1.09], "C": [1.53]}, "height_over_the_clean_face's_outermost_heavy_atom_ang": 1.5, "binding_energy_eV": {"r²SCAN": 289.91, "HSE06": 289.98, "PBEsol": 289.85}, "shifts": [{"from": "free tBuCOOH's C bonded to 3 H and C (the mean of 3 such atoms, at 290.60 eV in r²SCAN, which lie from 290.44 to 290.69)", "eV": {"r²SCAN": -0.7, "HSE06": -0.66, "PBEsol": -0.77}, "initial-state_part_in_r²SCAN_eV": 0.13, "final-state_part_in_r²SCAN_eV": -0.83}], "in_r²SCAN": {"bader_charge_without_and_with_the_hole_e": [0.0, -1.06], "species'_gain_of_bader_electrons_with_the_hole": 0.08, "correction_for_the_hole's_images_already_included_eV": 3.16}}, {"line": "C 1s", "atom": "C4", "which_is": "C in C5H9O2, bonded to 4 C", "atoms_like_it_with_itself": 1, "bond_lengths_ang": {"C": [1.52, 1.53, 1.53, 1.54]}, "height_over_the_clean_face's_outermost_heavy_atom_ang": 0.6, "binding_energy_eV": {"r²SCAN": 290.23, "HSE06": 290.36, "PBEsol": 290.29}, "shifts": [{"from": "free tBuCOOH's C bonded to 4 C", "eV": {"r²SCAN": -1.06, "HSE06": -1.02, "PBEsol": -1.13}, "initial-state_part_in_r²SCAN_eV": -0.01, "final-state_part_in_r²SCAN_eV": -1.05}], "in_r²SCAN": {"bader_charge_without_and_with_the_hole_e": [0.09, -0.99], "species'_gain_of_bader_electrons_with_the_hole": 0.11, "correction_for_the_hole's_images_already_included_eV": 3.01}}, {"line": "Hf 4f7/2", "atom": "Hf5", "which_is": "surface Hf bonded to 6 O, and to 2 O of the species", "atoms_like_it_with_itself": 1, "bond_lengths_ang": {"O": [2.06, 2.09, 2.11, 2.15, 2.29, 2.35], "species O": [2.26, 2.41]}, "height_over_the_clean_face's_outermost_heavy_atom_ang": -3.1, "binding_energy_eV": {"r²SCAN": 20.94, "HSE06": 20.93, "PBEsol": 20.55}, "shifts": [{"from": "the substrate's own line", "eV": {"r²SCAN": 0.41, "HSE06": 0.43, "PBEsol": 0.37}, "initial-state_part_in_r²SCAN_eV": 0.36, "final-state_part_in_r²SCAN_eV": 0.05}], "in_r²SCAN": {"bader_charge_without_and_with_the_hole_e": [2.67, 2.81], "correction_for_the_hole's_images_already_included_eV": 2.5}}, {"line": "O 1s", "atom": "O6", "which_is": "surface O bonded to 2 H and Hf", "atoms_like_it_with_itself": 1, "bond_lengths_ang": {"H": [0.98, 1.02], "Hf": [2.17]}, "hydrogen_bonds": ["donated to O, 1.60 Å from the H", "donated to O, 1.85 Å from the H"], "height_over_the_clean_face's_outermost_heavy_atom_ang": -1.3, "binding_energy_eV": {"r²SCAN": 538.31, "HSE06": 538.34, "PBEsol": 538.17}, "shifts": [{"from": "the substrate's own line", "eV": {"r²SCAN": 3.96, "HSE06": 3.99, "PBEsol": 3.66}, "initial-state_part_in_r²SCAN_eV": 2.31, "final-state_part_in_r²SCAN_eV": 1.65}], "in_r²SCAN": {"bader_charge_without_and_with_the_hole_e": [-1.41, -0.88], "correction_for_the_hole's_images_already_included_eV": 2.68}}], "agreement_of_the_functionals": {"shifts_whose_sign_they_agree_on": 7, "shifts_whose_sign_they_disagree_on": 0, "their_mean_span": "0.13 eV, or 8% of the shifts' mean size"}, "clean_face's_top_atoms'_binding_energies_in_r²SCAN_eV": ["O bonded to H and 2 Hf, 2.6 Å deep: 535.39", "O bonded to H and 2 Hf, 1.3 Å deep: 536.52", "Hf bonded to 6 O, 3.3 Å deep: 20.79", "O bonded to H and Hf, 1.5 Å deep: 535.20", "Hf bonded to 7 O, 3.3 Å deep: 20.74", "O bonded to 3 Hf, 3.4 Å deep: 534.43", "O bonded to 4 Hf, 3.5 Å deep: 533.94", "O bonded to 4 Hf, 3.2 Å deep: 534.44"], "structure": {"about": "In Å, with z along the outward normal. The atoms with lines are numbered, and the rest of the species and the slab's nearest atoms follow.", "cell_ang": [[11.045, 0.0, 0.0], [-0.301, 10.819, 0.0], [0.0, 0.0, 25.0]], "atoms": ["O1 0.00 0.00 0.00", "C2 0.26 -1.06 0.65", "C3 0.92 -2.17 2.80", "C4 1.17 -0.98 1.87", "Hf5 -0.72 -1.07 -1.85", "O6 -1.40 -4.62 0.00", "C 2.60 -1.05 1.30", "C 0.96 0.34 2.60", "O -0.14 -2.18 0.21", "H 1.09 -3.11 2.28", "H -0.10 -2.17 3.18", "H 1.60 -2.12 3.65", "H 3.32 -0.99 2.13", "H 2.77 -1.98 0.75", "H 2.78 -0.22 0.61", "H -0.06 0.42 2.99", "H 1.65 0.41 3.45", "H 1.13 1.18 1.94", "H -0.99 -3.81 0.36", "H -2.08 -5.10 0.59", "O -1.63 -1.59 -3.62", "O 1.32 -1.55 -1.94", "O 0.21 0.49 -2.93", "O -2.47 -1.26 -0.62", "Hf -0.80 -5.41 -1.94", "O -2.11 0.71 -2.14", "O -0.40 -3.35 -2.33", "H -6.00 -1.06 0.09", "O -3.18 -6.11 1.18", "O -2.43 -6.60 -1.43", "H -2.77 -2.08 -0.24", "O 3.70 -3.40 -1.35", "O 3.94 0.03 -2.13", "H -2.69 -6.66 1.79", "O 1.20 -5.23 -1.60", "H -2.46 1.95 0.19", "H -6.73 2.62 0.46", "Hf 2.12 -0.16 -3.26", "O -5.29 -1.24 -0.54", "O -6.01 2.27 -0.08", "Hf -0.94 -3.30 -4.46", "Hf -3.83 0.26 -1.27"]}, "run_times": ["the ground state of a slab in VASP, in PBEsol and then r²SCAN and then HSE06, with its answer to a field (122 atoms): 1,656 s on 16 vCPUs (AMD EPYC).", "a core hole of a slab in VASP, in PBEsol and then r²SCAN and then HSE06, 6 runs (122 atoms): 1,097 to 2,084 s each on 16 vCPUs (AMD EPYC)."]}